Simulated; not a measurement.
{"series": "A free film of α-PbO₂-type (Pbcn) SnO2 with (110) faces, at its crystal's own lattice, bare", "what_changes": "the thickness", "about": "These values are gathered from the members' own records, and the series may have further members that aren't given here. A pair of members is compared in the methods that have both. The methods disagree on it if two put it in opposite orders, each by more than any stated margin, and it's otherwise too close to tell if one is within that margin. Signs are counted likewise. A percentage is null where the mean size is within the margin. Agreement between methods doesn't show that they're right.", "quantities": [{"quantity": "the mean surface energy of its two faces, in J/m²", "methods_and_checks": ["Single points, in VASP unless another code is named, on r²SCAN+rVV10 structures that the learned potential PET-MAD searched, at 0 K with static nuclei. One-shot HSE06 is HSE06's energy and levels on r²SCAN+rVV10's orbitals, without self-consistency. r²SCAN+rVV10's bare surface energies, as means over Wulff shapes, against 17 measured on oxides, nearly all by calorimetry on powders: 28% off on average (our mark is 25%), and 7 are too large in size; the changes between them are 79% off (mark 50%), and 37 of 49 go the right way. This missed our marks. The measurements disagree too: monoclinic ZrO2 has 3.45 J/m² by its heat of solution (Radha et al., 2009), and 1.93 by that of adsorbing water (Drazin and Castro, 2015). r²SCAN+rVV10's shifts of the outer atoms, against 18 from diffraction on TiO2, Al2O3, MgO and ZnO: 64% off on average (our mark is 40%), and 12 are too large in size; 16 of 18 have the right sign. This missed our marks. A search with twice the effort, from another seed, found a lower form, by over 0.02 J/m², in 0 of 40 bare films that keep their phase. The largest gain was 0.00 J/m², or 0% of their mean surface energy. The records give the forms so found, but a film with no such start may have missed as much."], "members": [{"member": "2 layers", "r²SCAN+rVV10": 1.631, "r²SCAN": 1.428, "PBEsol": 1.272, "LDA": 1.449, "one-shot HSE06": 1.314, "HSE06": 1.304}, {"member": "3 layers", "r²SCAN+rVV10": 1.705, "r²SCAN": 1.497, "PBEsol": 1.34, "LDA": 1.52, "one-shot HSE06": 1.391}, {"member": "4 layers", "r²SCAN+rVV10": 1.715, "r²SCAN": 1.506, "PBEsol": 1.349, "LDA": 1.529, "one-shot HSE06": 1.401}, {"member": "5 layers", "r²SCAN+rVV10": 1.717, "r²SCAN": 1.507, "PBEsol": 1.35, "LDA": 1.532, "one-shot HSE06": 1.404}, {"member": "6 layers", "r²SCAN+rVV10": 1.717, "r²SCAN": 1.506, "PBEsol": 1.349, "LDA": 1.532, "one-shot HSE06": 1.403}], "agreement": {"margin": 0.02, "all methods": {"on_each_member's_sign": {"agree": 5, "disagree": 0}, "on_each_pair's_order": {"agree": 4, "disagree": 0, "too_close_to_tell": 6}}, "r²SCAN against r²SCAN+rVV10": {"on_each_member's_sign": {"agree": 5, "disagree": 0}, "on_each_pair's_order": {"agree": 4, "disagree": 0, "too_close_to_tell": 6}, "mean_difference": -0.208, "mean_absolute_difference_as_percent_of_the_mean_size": 12.3, "mean_absolute_difference_in_changes_between_members_as_percent_of_their_mean_size": 9.8}, "PBEsol against r²SCAN+rVV10": {"on_each_member's_sign": {"agree": 5, "disagree": 0}, "on_each_pair's_order": {"agree": 4, "disagree": 0, "too_close_to_tell": 6}, "mean_difference": -0.365, "mean_absolute_difference_as_percent_of_the_mean_size": 21.5, "mean_absolute_difference_in_changes_between_members_as_percent_of_their_mean_size": 10.9}, "LDA against r²SCAN+rVV10": {"on_each_member's_sign": {"agree": 5, "disagree": 0}, "on_each_pair's_order": {"agree": 4, "disagree": 0, "too_close_to_tell": 6}, "mean_difference": -0.185, "mean_absolute_difference_as_percent_of_the_mean_size": 10.9, "mean_absolute_difference_in_changes_between_members_as_percent_of_their_mean_size": 4.3}, "one-shot HSE06 against r²SCAN+rVV10": {"on_each_member's_sign": {"agree": 5, "disagree": 0}, "on_each_pair's_order": {"agree": 4, "disagree": 0, "too_close_to_tell": 6}, "mean_difference": -0.314, "mean_absolute_difference_as_percent_of_the_mean_size": 18.5, "mean_absolute_difference_in_changes_between_members_as_percent_of_their_mean_size": 4.3}}}, {"quantity": "the film's energy over the compound's usual crystal, in meV per cation", "methods_and_checks": ["Single points, in VASP unless another code is named, on r²SCAN+rVV10 structures that the learned potential PET-MAD searched, at 0 K with static nuclei. One-shot HSE06 is HSE06's energy and levels on r²SCAN+rVV10's orbitals, without self-consistency. r²SCAN+rVV10's bare surface energies, as means over Wulff shapes, against 17 measured on oxides, nearly all by calorimetry on powders: 28% off on average (our mark is 25%), and 7 are too large in size; the changes between them are 79% off (mark 50%), and 37 of 49 go the right way. This missed our marks. The measurements disagree too: monoclinic ZrO2 has 3.45 J/m² by its heat of solution (Radha et al., 2009), and 1.93 by that of adsorbing water (Drazin and Castro, 2015). r²SCAN+rVV10's shifts of the outer atoms, against 18 from diffraction on TiO2, Al2O3, MgO and ZnO: 64% off on average (our mark is 40%), and 12 are too large in size; 16 of 18 have the right sign. This missed our marks. A search with twice the effort, from another seed, found a lower form, by over 0.02 J/m², in 0 of 40 bare films that keep their phase. The largest gain was 0.00 J/m², or 0% of their mean surface energy. The records give the forms so found, but a film with no such start may have missed as much."], "members": [{"member": "2 layers", "r²SCAN+rVV10": 1029.4, "r²SCAN": 915.9, "PBEsol": 813.0, "LDA": 914.8, "one-shot HSE06": 855.9, "HSE06": 849.5}, {"member": "3 layers", "r²SCAN+rVV10": 730.0, "r²SCAN": 655.3, "PBEsol": 583.8, "LDA": 650.8, "one-shot HSE06": 621.7}, {"member": "4 layers", "r²SCAN+rVV10": 560.9, "r²SCAN": 506.7, "PBEsol": 451.3, "LDA": 500.1, "one-shot HSE06": 484.0}, {"member": "5 layers", "r²SCAN+rVV10": 457.5, "r²SCAN": 415.6, "PBEsol": 369.6, "LDA": 408.2, "one-shot HSE06": 399.8}, {"member": "6 layers", "r²SCAN+rVV10": 388.2, "r²SCAN": 354.7, "PBEsol": 315.0, "LDA": 346.3, "one-shot HSE06": 343.0}], "agreement": {"margin": 3.0, "all methods": {"on_each_member's_sign": {"agree": 5, "disagree": 0}, "on_each_pair's_order": {"agree": 10, "disagree": 0}}, "r²SCAN against r²SCAN+rVV10": {"on_each_member's_sign": {"agree": 5, "disagree": 0}, "on_each_pair's_order": {"agree": 10, "disagree": 0}, "mean_difference": -63.6, "mean_absolute_difference_as_percent_of_the_mean_size": 10.0, "mean_absolute_difference_in_changes_between_members_as_percent_of_their_mean_size": 12.4}, "PBEsol against r²SCAN+rVV10": {"on_each_member's_sign": {"agree": 5, "disagree": 0}, "on_each_pair's_order": {"agree": 10, "disagree": 0}, "mean_difference": -127.0, "mean_absolute_difference_as_percent_of_the_mean_size": 20.0, "mean_absolute_difference_in_changes_between_members_as_percent_of_their_mean_size": 22.2}, "LDA against r²SCAN+rVV10": {"on_each_member's_sign": {"agree": 5, "disagree": 0}, "on_each_pair's_order": {"agree": 10, "disagree": 0}, "mean_difference": -69.2, "mean_absolute_difference_as_percent_of_the_mean_size": 10.9, "mean_absolute_difference_in_changes_between_members_as_percent_of_their_mean_size": 11.3}, "one-shot HSE06 against r²SCAN+rVV10": {"on_each_member's_sign": {"agree": 5, "disagree": 0}, "on_each_pair's_order": {"agree": 10, "disagree": 0}, "mean_difference": -92.3, "mean_absolute_difference_as_percent_of_the_mean_size": 14.6, "mean_absolute_difference_in_changes_between_members_as_percent_of_their_mean_size": 19.8}}}, {"quantity": "the film's gap, in eV", "methods_and_checks": ["Single points, in VASP unless another code is named, on r²SCAN+rVV10 structures that the learned potential PET-MAD searched, at 0 K with static nuclei. One-shot HSE06 is HSE06's energy and levels on r²SCAN+rVV10's orbitals, without self-consistency. The crystals' ionisation energies in HSE06, one-shot or self-consistent, against 9 from photoemission on oxides and GaN: 7% off on average (our mark is 10%), and 3 are too large in size; the changes between them are 71% off (mark 50%), and 24 of 27 go the right way. This missed our marks. A search with twice the effort, from another seed, found a lower form, by over 0.02 J/m², in 0 of 40 bare films that keep their phase. The largest gain was 0.00 J/m², or 0% of their mean surface energy. The records give the forms so found, but a film with no such start may have missed as much. One-shot gaps are wider than self-consistent ones by 10% in TiO2, 32% in CeO2, and within 5% of them in our other compounds that had both."], "members": [{"member": "2 layers", "r²SCAN+rVV10": 1.99, "one-shot HSE06": 3.06, "HSE06": 3.05}, {"member": "3 layers", "r²SCAN+rVV10": 1.74, "one-shot HSE06": 2.81}, {"member": "4 layers", "r²SCAN+rVV10": 1.71, "one-shot HSE06": 2.81}, {"member": "5 layers", "r²SCAN+rVV10": 1.7, "one-shot HSE06": 2.77}, {"member": "6 layers", "r²SCAN+rVV10": 1.69, "one-shot HSE06": 2.76}], "agreement": {"margin": 0.05, "all methods": {"on_each_member's_sign": {"agree": 5, "disagree": 0}, "on_each_pair's_order": {"agree": 4, "disagree": 0, "too_close_to_tell": 6}}, "one-shot HSE06 against r²SCAN+rVV10": {"on_each_member's_sign": {"agree": 5, "disagree": 0}, "on_each_pair's_order": {"agree": 4, "disagree": 0, "too_close_to_tell": 6}, "mean_difference": 1.08, "mean_absolute_difference_as_percent_of_the_mean_size": 60.9, "mean_absolute_difference_in_changes_between_members_as_percent_of_their_mean_size": 9.4}}}, {"quantity": "the crystal's ionisation energy through the film's faces, as their mean, in eV", "methods_and_checks": ["Single points, in VASP unless another code is named, on r²SCAN+rVV10 structures that the learned potential PET-MAD searched, at 0 K with static nuclei. One-shot HSE06 is HSE06's energy and levels on r²SCAN+rVV10's orbitals, without self-consistency. The crystals' ionisation energies in HSE06, one-shot or self-consistent, against 9 from photoemission on oxides and GaN: 7% off on average (our mark is 10%), and 3 are too large in size; the changes between them are 71% off (mark 50%), and 24 of 27 go the right way. This missed our marks. A search with twice the effort, from another seed, found a lower form, by over 0.02 J/m², in 0 of 40 bare films that keep their phase. The largest gain was 0.00 J/m², or 0% of their mean surface energy. The records give the forms so found, but a film with no such start may have missed as much. One-shot gaps are wider than self-consistent ones by 10% in TiO2, 32% in CeO2, and within 5% of them in our other compounds that had both."], "members": [{"member": "2 layers", "r²SCAN+rVV10": 8.09, "one-shot HSE06": 8.94, "HSE06": 8.9}, {"member": "3 layers", "r²SCAN+rVV10": 7.91, "one-shot HSE06": 8.77}, {"member": "4 layers", "r²SCAN+rVV10": 7.92, "one-shot HSE06": 8.74}, {"member": "5 layers", "r²SCAN+rVV10": 7.92, "one-shot HSE06": 8.78}, {"member": "6 layers", "r²SCAN+rVV10": 7.91, "one-shot HSE06": 8.77}], "agreement": {"margin": 0.05, "all methods": {"on_each_member's_sign": {"agree": 5, "disagree": 0}, "on_each_pair's_order": {"agree": 4, "disagree": 0, "too_close_to_tell": 6}}, "one-shot HSE06 against r²SCAN+rVV10": {"on_each_member's_sign": {"agree": 5, "disagree": 0}, "on_each_pair's_order": {"agree": 4, "disagree": 0, "too_close_to_tell": 6}, "mean_difference": 0.85, "mean_absolute_difference_as_percent_of_the_mean_size": 10.7, "mean_absolute_difference_in_changes_between_members_as_percent_of_their_mean_size": 24.3}}}, {"quantity": "the mean surface stress, in N/m", "methods_and_checks": ["Single points, in VASP unless another code is named, on r²SCAN+rVV10 structures that the learned potential PET-MAD searched, at 0 K with static nuclei. One-shot HSE06 is HSE06's energy and levels on r²SCAN+rVV10's orbitals, without self-consistency. It hasn't been checked against measurements. A search with twice the effort, from another seed, found a lower form, by over 0.02 J/m², in 0 of 40 bare films that keep their phase. The largest gain was 0.00 J/m², or 0% of their mean surface energy. The records give the forms so found, but a film with no such start may have missed as much."], "members": [{"member": "2 layers", "r²SCAN+rVV10": -1.77}, {"member": "3 layers", "r²SCAN+rVV10": -1.33}, {"member": "4 layers", "r²SCAN+rVV10": -1.48}, {"member": "5 layers", "r²SCAN+rVV10": -1.31}, {"member": "6 layers", "r²SCAN+rVV10": -1.49}]}]}